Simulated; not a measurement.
{"formula": "C24H22ClNO3", "space_group": "P1", "property": "band gap", "method": {"name": "HSE06, without phonons or spin–orbit coupling, but for the values that name the coupling", "program": "dft", "known_error": ""}, "notes": ["HSE06's band edges were sought on its k-mesh, at points where the ground state's bands lie at or near their edges, and where its own levels pointed to a narrower gap. So a place that symmetry doesn't fix is usually taken from those bands, and is only rough.", "Coordinates of k are in the reciprocal axes of the conventional cell."], "values": {"band_gap_eV": 3.57, "gap_type": "indirect", "valence_top_at": "Γ", "conduction_bottom_at": "near k = (0.33, −0.33, 0.33)", "least_direct_gap_eV": 3.6, "least_direct_gap_at": "Γ", "band_gap_with_spin_orbit_eV": 3.57}, "structure": {"cell": {"a": 6.294, "b": 8.864, "c": 9.443, "alpha": 107.01, "beta": 104.85, "gamma": 96.55}, "sites": [["C", "1a", 0, 0, 0], ["C", "1a", 0.0115, 0.194, 0.4816], ["C", "1a", 0.0375, 0.4897, 0.3783], ["C", "1a", 0.0594, 0.3498, 0.2548], ["C", "1a", 0.0794, 0.9137, 0.1217], ["C", "1a", 0.1871, 0.7824, 0.519], ["C", "1a", 0.1908, 0.1002, 0.9834], ["C", "1a", 0.2314, 0.6274, 0.4708], ["C", "1a", 0.2246, 0.3678, 0.1886], ["C", "1a", 0.24, 0.7256, 0.938], ["C", "1a", 0.2541, 0.816, 0.0901], ["C", "1a", 0.2825, 0.2569, 0.0655], ["C", "1a", 0.3608, 0.9149, 0.6038], ["C", "1a", 0.391, 0.6276, 0.907], ["C", "1a", 0.4239, 0.8046, 0.2121], ["C", "1a", 0.4527, 0.6065, 0.515], ["C", "1a", 0.5811, 0.8932, 0.6439], ["C", "1a", 0.5593, 0.6204, 0.0314], ["C", "1a", 0.5768, 0.7068, 0.1837], ["C", "1a", 0.6261, 0.7391, 0.6014], ["C", "1a", 0.8192, 0.0909, 0.0411], ["C", "1a", 0.8344, 0.3078, 0.6675], ["C", "1a", 0.885, 0.2007, 0.21], ["C", "1a", 0.9607, 0.0948, 0.3131], ["H", "1a", 0.0154, 0.7983, 0.4849], ["H", "1a", 0.1082, 0.7296, 0.8402], ["H", "1a", 0.2857, 0.105, 0.3096], ["H", "1a", 0.268, 0.0397, 0.8979], ["H", "1a", 0.3314, 0.4866, 0.2325], ["H", "1a", 0.3259, 0.0353, 0.6342], ["H", "1a", 0.3768, 0.557, 0.7888], ["H", "1a", 0.4239, 0.3094, 0.0374], ["H", "1a", 0.4352, 0.8708, 0.3309], ["H", "1a", 0.49, 0.4873, 0.4823], ["H", "1a", 0.7176, 0.9969, 0.7069], ["H", "1a", 0.7055, 0.6952, 0.2788], ["H", "1a", 0.6684, 0.0016, 0.0194], ["H", "1a", 0.6651, 0.2906, 0.6762], ["H", "1a", 0.7965, 0.72, 0.6311], ["H", "1a", 0.7357, 0.2399, 0.2347], ["H", "1a", 0.7735, 0.1611, 0.9641], ["H", "1a", 0.8151, -0.0014, 0.2836], ["H", "1a", 0.8885, 0.4303, 0.6704], ["H", "1a", 0.9532, 0.2839, 0.7612], ["H", "1a", 0.9194, 0.9031, 0.889], ["H", "1a", 0.9285, 0.8278, 0.1067], ["O", "1a", 0.195, 0.2681, 0.5691], ["O", "1a", 0.8205, 0.1954, 0.5189], ["O", "1a", 0.8577, 0.4948, 0.4072], ["N", "1a", 0.1436, 0.0208, 0.2813], ["Cl", "1a", 0.756, 0.5026, 0.9972]], "relaxed_in": "r²SCAN+rVV10", "starting_structure": "a measured one from the Crystallography Open Database"}, "ground_state": {"method": "r²SCAN+rVV10", "program": "dft", "energy_above_hull_meV_per_atom": 228, "band_gap_eV": 2.66, "magnetic_order": "none"}, "notes_on_the_results": {"notes": ["Spin–orbit coupling doesn't change the gap in r²SCAN on this structure, and so is taken not to change HSE06's.", "The remaining notes are on the crystal's structure and ground state.", "Its volume ends 7% smaller than in the measured structure from which it began. The calculation leaves out thermal and zero-point expansion."]}, "run_times": {"this_property": ["HSE06 single point with band energies (51 atoms, 36 k-points, bands at 9 k-points): 58 s on 32 vCPUs (AMD EPYC).", "r²SCAN single point, 2 runs (51 atoms): 17 s (36 k-points) and 18 s (96 k-points) on 16 vCPUs (AMD EPYC).", "r²SCAN single point with band energies, 2 runs (51 atoms, 36 k-points): 16 s (bands at 69 k-points) and 60 s (bands at 46 k-points) on 16 vCPUs.", "r²SCAN+SOC single point with band energies (51 atoms, 36 k-points, with a search for the band edges over many further k-points): 2.3 min on 16 vCPUs (AMD EPYC).", "Together these used 98 vCPU-minutes.", "Of these, the runs added for a study of the band edges with spin–orbit coupling (methods run: r²SCAN, r²SCAN+SOC) used 67 vCPU-minutes.", "A calculation may also rest on runs that weren't added for it."]}}